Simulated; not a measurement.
{"formula": "MgZn4O5", "space_group": "P3m1", "property": "point defect", "of": {"defect": "O vacancy", "site": ["O", "1b", "1/3", "2/3", 0.8227]}, "method": {"name": "HSE06 supercell at one k-point, with the atoms held where r²SCAN left them after a search in PBEsol, and corrected for its size", "program": "VASP 6.6.1, with our DFT code for the band gap and the permittivities, and pydefect 0.10.1 for the correction", "known_error": "Seven anion vacancies' levels were 0.5 eV from measured ones on average."}, "notes": ["The remaining notes are on the crystal's structure and ground state.", "The gap of an oxide of Zn, Cd, In or tetravalent Sn in r²SCAN is often half the real one."], "caution": "Some of these results are doubtful; see the notes after them.", "values": {"host_band_gap_eV": 2.73, "stable_charges": [2, 0], "further_charges_may_be_stable": true, "transition_levels": [{"charges": "+2/0", "above_valence_band_eV": 1.57, "below_conduction_band_eV": 1.15}]}, "structure": {"cell": {"a": 3.245, "c": 25.895}, "sites": [["Mg", "1a", 0, 0, 0], ["Mg", "1a", 0, 0, 0.1993], ["Zn", "1a", 0, 0, 0.3981], ["Zn", "1a", 0, 0, 0.5985], ["Zn", "1a", 0, 0, 0.799], ["Zn", "1b", "1/3", "2/3", 0.0984], ["Zn", "1b", "1/3", "2/3", 0.2978], ["Zn", "1b", "1/3", "2/3", 0.4983], ["Zn", "1b", "1/3", "2/3", 0.6988], ["Zn", "1b", "1/3", "2/3", 0.8992], ["O", "1a", 0, 0, 0.1229], ["O", "1a", 0, 0, 0.3215], ["O", "1a", 0, 0, 0.522], ["O", "1a", 0, 0, 0.7224], ["O", "1a", 0, 0, 0.9235], ["O", "1b", "1/3", "2/3", 0.0221], ["O", "1b", "1/3", "2/3", 0.2214], ["O", "1b", "1/3", "2/3", 0.4218], ["O", "1b", "1/3", "2/3", 0.6222], ["O", "1b", "1/3", "2/3", 0.8227]], "relaxed_in": "r²SCAN", "starting_structure": "a calculated one from the Materials Project"}, "ground_state": {"method": "r²SCAN", "program": "our DFT code", "energy_above_hull_meV_per_atom": 22, "magnetic_order": "none"}, "notes_on_the_results": {"notes": ["Charges from +2 to 0 were calculated, in a supercell of 180 atoms whose images lie 9.7 Å apart. There, at one mean-value k-point, away from Γ, VASP relaxed nine defect structures with PBEsol, and then, with r²SCAN, the best at each charge that the defect held. A relaxation stops, often at its first step in the second functional, once it is predicted to gain under 4 meV more in the first or 8 meV in the second, and that gain is counted. One that runs out of steps may have up to 50 meV left. The size correction (after Kumagai and Oba) uses a static permittivity of 8.1 to 8.7 by axis. Of three sites it is on the one that is lowest at a charge of +2, by 0.06 and 1.61 eV in PBEsol. Its other charges were started only there, and on another site its levels may differ. Of the ten sites that O has, only three were calculated.", "VASP then ran HSE06 on three of the defect's structures and on the perfect cell, with the atoms held. Those are the states that were stable in r²SCAN or might become so, and the hybrid hasn't tested any other charge. The valence-band top is the perfect cell's highest level, moved by r²SCAN's step from its k-point to the true top, and the gap of 2.7 eV is HSE06's by our DFT code.", "As the Fermi level rises through the gap, the defect's charge goes from +2 to 0. (+2/0) lies 1.57 eV above the valence-band top and 1.15 eV below the conduction-band bottom. It takes more than one electron at once (negative U), and there the charge +1 lies 0.22 eV higher. No negative state was found to be stable in the gap.", "Counting from the valence-band top, the study from r²SCAN's energies, in the same gap, has (+2/0) at 1.54 eV.", "At a charge of +2, its 4 nearest Zn (at first 1.97 Å away) move about 0.45 Å outwards. At a charge of 0, its 4 nearest Zn (at first 1.97 Å away) move about 0.2 Å inwards.", "No run was made at a negative charge, since the search stops where PBEsol shows no level of the defect's own for more electrons, so such a state isn't ruled out.", "HSE06 often makes so wide a gap too narrow, by a few tenths of an eV or, in the widest, by over 2 eV, so levels may lie further from one edge or both than is given, and one just inside the true gap may be missed."]}, "run_times": {"this_property": ["Our DFT code, r²SCAN single point (20 atoms, 49 k-points): 9 s on 4 vCPUs (AMD EPYC).", "Our DFT code, HSE06 single point (20 atoms, 144 k-points): 2.2 min on 16 vCPUs (AMD EPYC).", "Our DFT code, r²SCAN single point with band energies (20 atoms, 144 k-points, bands at 4 k-points): 19 s on 4 vCPUs (AMD EPYC).", "Our DFT code, r²SCAN DFPT Γ-point phonons, permittivity and Born charges with their ground state (20 atoms, 144 k-points, further k-points of its own for the field's response): 92 s on 16 vCPUs (AMD EPYC).", "pydefect, finite-size charge corrections, 10 runs: 2 to 5 s each on 4 vCPUs, summing to 38 s.", "Its runs, timed or not, include those on the perfect crystal, and the semilocal search for the defect's structures."]}}